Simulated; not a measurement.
{"formula": "Sr2AlSn", "space_group": "P2_1/m", "property": "orbital make-up of the electronic states", "method": {"name": "r²SCAN, with Löwdin's projections of the states", "program": "our DFT code", "known_error": "In our tests on 61 crystals, our DFT code and VASP agreed within 0.05 eV on a centre and 1 point on a share nine times in ten, but another choice of orbitals often changes a share by 10 to 60% of itself, and typically moves a centre by 0.1 eV, or by 0.3 for an early metal's d and 0.7 for a metal's p."}, "notes": ["Our DFT code projects the states on free atoms' orbitals, made orthogonal by Löwdin's method, and our own script averages over energy, so counts and shares are approximate.", "A shell's centre is the mean energy of the middle 80% of its filled states, over all its element's atoms, and its marks are the means around their 10% and 90% points. Its count includes its share of the bonds, so a formally empty shell has one too.", "Energies are from the Fermi level, and states are counted down to −17 eV. A shell may have gaps between its marks, so its centre is a mean and needn't be a level. Weight in a distant band can pull a mark far out, and the centre too.", "Densities of states are of both spins, and are converged to about 5%, except beside narrow peaks and in dips. Those at the Fermi level are averaged over about 0.1 eV, so beside a steep edge they take in its tail.", "The rest of the states lies in shells that aren't named, such as most elements' outer s, or in no orbital, as between the atoms. Most metals' empty p shells aren't projected on, so their neighbours' counts and shares take in part of that weight.", "The empty d shell of Sr is projected on for the shares, and not for the counts.", "The d shell of Sr is wide enough to take in part of the neighbours' states, so its weight at the Fermi level can be too high.", "These states are calculated without spin–orbit coupling, which would split Sn 5p."], "structure": {"cell": {"a": 6.586, "b": 4.527, "c": 9.6, "beta": 107.37}, "sites": [["Sr", "2e", 0.2095, 0.25, 0.4288], ["Sr", "2e", 0.7119, 0.25, 0.9308], ["Al", "2e", 0.1486, 0.25, 0.7838], ["Sn", "2e", 0.6484, 0.25, 0.2843]], "relaxed_in": "r²SCAN", "starting_structure": "a calculated one from the Alexandria database"}, "values": {"filled_shells": {"Al 3p": {"electrons_per_atom": 2.8, "centre_eV": -1.32, "lower_mark_eV": -5.1, "upper_mark_eV": -0.2}, "Sn 5s": {"electrons_per_atom": 1.5, "centre_eV": -7.12, "lower_mark_eV": -8.0, "upper_mark_eV": -3.6}, "Sn 5p": {"electrons_per_atom": 3.7, "centre_eV": -1.74, "lower_mark_eV": -4.2, "upper_mark_eV": -0.6}}, "states_at_the_fermi_level_per_eV_per_atom": 0.48, "mean_states_per_eV_per_atom_in_ranges_from_the_fermi_level": {"−1.5 to 0 eV": 0.71, "−0.3 to 0 eV": 0.84, "0 to 0.3 eV": 0.32, "0 to 1.5 eV": 0.5}, "shares_at_the_fermi_level_percent": {"Sr 4d": 45, "Al 3p": 37, "Sn 5p": 14, "the rest": 5}, "states_at_the_fermi_level_per_eV_per_atom_of_its_element": {"Sr 4d": 0.42, "Al 3p": 0.7, "Sn 5s": 0.005, "Sn 5p": 0.27}}, "ground_state": {"method": "r²SCAN", "program": "our DFT code", "energy_above_hull_meV_per_atom": 60, "magnetic_order": "none"}, "notes_on_the_results": {"notes": ["Within 1.5 eV of the Fermi level the density of states, per eV and atom and averaged over about 0.1 eV, is highest (1.02) at −1.05 eV. It stays above half of that from −1.93 to −0.58 eV, which reaches beyond those 1.5 eV. Within 1.5 eV of the Fermi level it is lowest (0.25) at +0.30 eV."]}, "run_times": {"this_property": ["Our DFT code, r²SCAN single point with density of states, 2 runs (8 atoms, 192 k-points, 1,155-point k-mesh for the density of states): 32 to 33 s each on 16 vCPUs (AMD EPYC).", "Of these, the runs added for the analysis of the shells (methods run: r²SCAN) used 8.5 vCPU-minutes.", "Of these, the runs added for the analysis of the Fermi level (methods run: r²SCAN) used 8.8 vCPU-minutes.", "A calculation may also rest on runs that weren't added for it."]}}